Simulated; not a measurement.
{"formula": "ZnMnIn2O6", "space_group": "R3", "property": "magnetocrystalline anisotropy and orbital moments", "method": {"name": "r²SCAN with spin–orbit coupling, in the projected form, by second variation", "program": "dft", "known_error": "On insulators with first-row d³ or high-spin d⁵ ions in our tests, it missed the measured anisotropy by up to 0.35 meV per magnetic atom. On eight of those in the DFT code, second variation missed by up to 0.13 meV, which was half of that crystal's measured value, and gave the wrong sign for one with a tiny anisotropy. r²SCAN has no unique form for spins that can tilt. On 60 random magnets with small cells, in the DFT code but with older PAW data and coarser k-meshes, the spin–orbit part in its multicollinear form, which we trust less, differed from the projected form's by a median of 21%, and had the other sign for 6. In the projected form, second variation came within 10% of self-consistent runs for 56 of the 58 of those that had both."}, "notes": ["The anisotropy is for 0 K, and includes the dipolar energy. We haven't tested the orbital moments against measurements.", "The remaining notes are on the crystal's structure and ground state.", "In our tests on oxides, the gap in r²SCAN with a U missed measured ones by 0.5 eV on average, and was about as often too wide as too narrow.", "r²SCAN+U can choose the wrong magnetic order, or give one to a crystal that really has none."], "caution": "Some of these results are doubtful; see the notes after them.", "values": {"anisotropy_constant_MJ_per_m3": 0.035, "anisotropy_energy_meV_per_magnetic_atom": 0.024, "easy_axis": "c", "direction_is_clear_of_the_known_error": false, "spin_magnetisation_T": 0.31, "orbital_moments_μB": {"spins along c": {"Mn": -0.015}, "spins along a": {"Mn": -0.015}}}, "structure": {"cell": {"a": 5.267, "c": 13.866}, "sites": [["Zn", "3a", 0, 0, 0], ["Mn", "3a", 0, 0, 0.4836], ["In", "3a", 0, 0, 0.2723], ["In", "3a", 0, 0, 0.7801], ["O", "9b", 0.0036, 0.6225, 0.2207], ["O", "9b", 0.0599, 0.3712, 0.0605]], "relaxed_in": "r²SCAN+U (U = 1.7 eV on Mn)", "starting_structure": "a calculated one from the Alexandria database"}, "ground_state": {"method": "r²SCAN+U", "program": "dft", "energy_above_hull_meV_per_atom": 50, "magnetic_order": "ferromagnetic"}, "notes_on_the_results": {"notes": ["Spin–orbit coupling is added to the collinear state by second variation. In r²SCAN the spin moments within atomic spheres are Mn 2.55 μB. This calculation leaves out the U, so its moments and gap differ from the ground state's. Without spin–orbit coupling, and on a rough k-mesh, the gap is about 2.4 eV.", "The easy axis comes out as c. Spins at right angles to it, along a, cost 0.0242 meV per magnetic atom more, so K = 0.0349 MJ/m³. K is less than semilocal functionals usually miss by in an insulator, so which direction is easier isn't settled.", "In meV per magnetic atom, the energy along a less that along c is made of +0.0261 from spin–orbit coupling in second variation and −0.0019 from the dipolar fields between the atoms (without a sample's shape). Half the change in each element's spin–orbit energy is Zn +0.0000, Mn +0.0239, In +0.0002, O +0.0020. That splits what two elements cause together equally between them, and would add up to the first part if second order were exact.", "Orbital moments are means over a site's atoms, projected on orthogonalised (Löwdin) atomic orbitals, in second variation, and positive where parallel to the atom's spin.", "The anisotropy field 2|K|/M would be 0.278 T and the hardness 0.67, but no field, magnetic hardness or energy product is given as a value, since K's sign isn't settled.", "The dipolar part is summed over the spin density of the run without spin–orbit coupling. It leaves out each atom's field on itself, taking an atom to be all the points that lie nearest to it. With touching spheres as the atoms, it would be −0.0012 meV per magnetic atom, in place of −0.0019.", "In its projected form, r²SCAN sees the spin density only along the direction that is being tested, so a tilt of the spins away from that direction has no exchange field.", "The finest k-mesh has 784 points, with a smearing of 0.05 eV. The directions are compared by their free energies at that smearing. The PAW data and the cutoff, of 594 eV, are the defaults of the DFT code."]}, "run_times": {"this_property": ["r²SCAN single point (10 atoms, 98 k-points, spin-polarised): 22 s on 4 vCPUs (Intel Xeon).", "NumPy and SciPy, dipolar sum over the spin density: 8 s on 4 vCPUs (Intel Xeon).", "r²SCAN single point with force-theorem magnetic anisotropy, continued from the converged state, 2 runs (10 atoms, 98 k-points, spin-polarised): 49 s and 2.7 min (784-point k-mesh for the non-self-consistent bands) on 4 vCPUs (Intel Xeon).", "Together these used 16 vCPU-minutes."]}}